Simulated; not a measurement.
{"formula": "Nd3ReO7", "space_group": "Cmcm", "property": "surface energy and band edges", "of": {"face": "(1 0 1)", "termination": "half a plane of O, with O at 0.54 Å and O at 0.82 Å beneath it as cut"}, "method": {"name": "r²SCAN on a slab", "program": "our DFT code", "known_error": "Magnets with a gap are untested, and on ten faces of other crystals ionisation energies were on average 0.8 eV too low in r²SCAN and 0.4 eV off in HSE06, and up to 1.7 and 1.1 too low."}, "notes": ["The slab was started in the crystal's magnetic order, and no other was tried at the face.", "The moments are sizes, for each element's outermost atoms, however deep those lie. Each is within a sphere whose radius is about 0.4 of its atom's shortest bond, so a change in that bond at the face changes the value by that alone.", "The cut leaves half of one plane on each side, and a face that ends in a whole plane can have very different values.", "The cut breaks 14.2 Nd–O (2.39 to 2.56 Å) and 2.0 Re–O (2.00 Å) bonds per nm², for the two new faces together.", "The slab's atoms weren't shaken in DFT, so any distortion that orders the orbitals at the face may have been missed. In our tests with a U on six faces whose ions have a choice of orbitals, shaking lowered two surface energies, by 12 and 23%.", "The band edges leave out the 4f levels of Nd, which may really lie in the gap and set the ionisation energy or the affinity.", "Spin–orbit coupling is left out, which can narrow the gap, and move a band edge by tenths of an eV if that has Re character.", "The slab is bare and stoichiometric. A learned potential (PET-OMat) chose its cut and starting positions, from which r²SCAN relaxed it, with its middle held. A reconstruction may have been missed.", "The remaining notes are on the crystal's structure and ground state.", "Nd is calculated as trivalent, with its 4f electrons held in the core, so their moment and levels are left out. Its PAW file is pslibrary's, regenerated with an added f projector that was set by agreement with VASP.", "r²SCAN can choose the wrong magnetic order, or give one to a crystal that really has none."], "caution": "Some of these results are doubtful; see the notes after them.", "values": {"surface_energy_J_per_m2": 0.99, "ionisation_energy_eV": 3.86, "electron_affinity_eV": 3.44, "gap_at_face_eV": 0.42, "tensile_surface_stress_averaged_over_directions_N_per_m": 0.8, "outer_atoms_move_out_from_slab_middle_A": {"O": -0.26}, "moment_within_spheres_of_topmost_atoms_μB": {"Re": 0.21}, "their_moment_within_spheres_in_the_crystal_μB": {"Re": 0.84}}, "structure": {"cell": {"a": 10.906, "b": 7.416, "c": 7.639}, "sites": [["Nd", "4a", 0, 0, 0], ["Nd", "8g", 0.221, 0.3059, 0.25], ["Re", "4b", 0, 0.5, 0], ["O", "4c", 0, 0.4222, 0.25], ["O", "8g", 0.1309, 0.0249, 0.25], ["O", "16h", 0.1253, 0.3154, 0.5383]], "relaxed_in": "r²SCAN", "starting_structure": "a measured one from the Crystallography Open Database", "slab": {"atoms": 132, "thickness_A": 18.8, "surface_cell": {"a": 7.42, "b": 13.31, "gamma": 90.0}}}, "ground_state": {"method": "r²SCAN", "program": "our DFT code", "energy_above_hull_meV_per_atom": 40, "magnetic_order_without_4f_moments": "antiferromagnetic"}, "notes_on_the_results": {"notes": ["The gap at the face isn't converged with thickness: a thinner slab's is at most 0.00 eV.", "A calculation of the band edges in HSE06 failed.", "Another cut of this face gives 0.98 J/m², as the mean of its two sides.", "The remaining notes are on the crystal's structure and ground state.", "Without a U, the gap in r²SCAN of a compound with moments on an open d shell can be several times too narrow.", "The ground state leaves out spin–orbit coupling, which is strong on Re, and can change or remove the moments, and with them the order and any gap."]}, "run_times": {"this_property": ["The learned potential PET-OMat, first guess at the structure, which DFT may not use (22 atoms): 10 s on 4 vCPUs (AMD EPYC).", "The learned potential PET-OMat, screening and relaxations of candidate slabs, 3 runs (at most 96 atoms): from 4.7 min (1 face) to 12 min (13 faces) on 16 vCPUs, summing to 25 min.", "Our DFT code, r²SCAN single point, 26 runs (spin-polarised): from 14 s (22 atoms, 120 k-points) to 15 min (66 atoms, 72 k-points, cell with vacuum) on 16 vCPUs, summing to 1.7 h.", "Our DFT code, r²SCAN single point, 2 runs (132 atoms, 40 k-points, spin-polarised, cell with vacuum): 14 to 16 min each on 32 vCPUs.", "Our DFT code, r²SCAN relaxation in a fixed cell, 13 runs (spin-polarised, cell with vacuum): from 65 s (44 atoms, 12 k-points, 9 steps) to 20 min (88 atoms, 15 k-points, 9 steps) on 16 vCPUs, summing to 95 min.", "Our DFT code, r²SCAN single point with band energies (132 atoms, 40 k-points, bands at 17 k-points, spin-polarised, cell with vacuum): 19 min on 32 vCPUs (Intel Xeon).", "Our DFT code, r²SCAN single point with band energies (22 atoms, 36 k-points, bands at 1 k-point, spin-polarised): 41 s on 4 vCPUs (Intel Xeon).", "Our DFT code, r²SCAN single point with band energies, 5 runs (spin-polarised): from 31 s (22 atoms, 64 k-points, bands at 1 k-point) to 9.0 min (66 atoms, 81 k-points, bands at 13 k-points, cell with vacuum) on 16 vCPUs, summing to 28 min.", "Our DFT code, HSE06 single point with band energies (22 atoms, 36 k-points, bands at 3 k-points, spin-polarised): 7.5 min on 16 vCPUs (AMD EPYC).", "Our DFT code, HSE06 single point, unfinished, 3 runs (88 atoms, 6 k-points, spin-polarised, cell with vacuum): 5.0 to 5.1 h each on 32 vCPUs, summing to 15 h.", "Our DFT code, HSE06 single point, unfinished (44 atoms, 16 k-points, spin-polarised, cell with vacuum): 5.0 h on 16 vCPUs (Intel Xeon).", "Our DFT code, HSE06 single point (44 atoms, 9 k-points, spin-polarised, cell with vacuum): 74 min on 16 vCPUs (Intel Xeon).", "Together these used 677 vCPU-hours.", "These runs were for 6 cuts of its faces together."]}}